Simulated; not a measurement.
{"formula": "NaNO2", "space_group": "Imm2", "property": "a first look at the phonon spectrum and its stability", "method": {"name": "harmonic phonons in a learned potential, starting from the crystal as relaxed in r²SCAN", "program": "the learned potential PET-OMat", "settings": {"potential": "PET-OMat"}, "run_in": "PET-OMat", "by_quantity": ["standard entropy: PET-OMat, harmonic, on a structure that the potential relaxed and DFT didn't, at 298 K", "heat capacity: PET-OMat, harmonic, at constant volume, on a structure that the potential relaxed and DFT didn't, at 298 K", "highest phonon at Γ without LO–TO splitting: PET-OMat, harmonic, on a structure that the potential relaxed and DFT didn't"], "in_general": "The potential, and not DFT, relaxes the crystal. Force constants come from moving each atom in a supercell. A potential has no electric fields or spins, so the LO–TO splitting is missing. In PET-MAD, 14 of 217 non-magnetic crystals known at room temperature have imaginary modes, and nine in ten of the stable ones' entropies lie within 8% of measured ones (CRC Handbook; Robie and Hemingway, 1995). The potential gives the forces, and no DFT is run. Our own scripts relax the crystal, and find the force constants and frequencies at the calculated wavevectors. phonopy interpolates, and the scripts sum over its modes."}, "notes": ["Dispersion: every mode's frequency in cm⁻¹ along three lines from Γ, in the reciprocal axes of the conventional cell, up to the wave that doubles the primitive cell. A point with * is interpolated."], "caution": "Some of these results are doubtful; see the notes after them.", "structure": {"cell": {"a": 3.488, "b": 5.389, "c": 5.514}, "sites": [["Na", "2a", 0, 0, 0], ["N", "2a", 0, 0, 0.4639], ["O", "4d", 0, 0.1959, 0.5875]], "relaxed_in": "r²SCAN", "starting_structure": "a measured one from the Crystallography Open Database"}, "values": {"has_no_imaginary_phonon_by_a_learned_potential": true, "lowest_optical_phonon_at_Γ_(negative_if_imaginary)_by_a_learned_potential_in_cm⁻¹": 119, "highest_phonon_at_Γ_without_the_LO_shift_by_a_learned_potential_in_cm⁻¹": 1310, "lowest_phonon_among_the_waves_that_double_the_cell_(negative_if_imaginary)_by_a_learned_potential_in_cm⁻¹": 67, "most_imaginary_phonon_(negative_or_0_if_there_is_none)_by_a_learned_potential_in_cm⁻¹": 0, "top_of_the_phonon_spectrum_by_a_learned_potential_in_cm⁻¹": 1337, "mean_phonon_frequency_by_a_learned_potential_in_cm⁻¹": 400, "ratio_of_the_lowest_phonon_gap's_upper_edge_to_its_lower_(1_if_there_is_no_gap)_by_a_learned_potential": 1.07, "zero-point_energy_by_a_learned_potential_in_meV_per_atom": 74.4, "vibrational_entropy_at_298_K_by_a_learned_potential_in_J/(K·mol_of_atoms)": 26.0, "harmonic_heat_capacity_at_298_K_by_a_learned_potential_in_J/(K·mol_of_atoms)": 18.7}, "notes_on_the_results": {"notes": ["Harmonic phonons in the learned potential PET-OMat, which learned PBE, from moving each atom in a supercell at least 13 Å across. The potential itself relaxed the crystal, to 13.90 Å³ per atom, and every value here is for that structure, which DFT didn't relax. The potential has no electric fields, so a polar insulator's LO–TO splitting is missing, and the top of its spectrum may be too low.", "Stability: no mode is imaginary at the wavevectors that were calculated. Between them the interpolation dips to 13i cm⁻¹ in a few modes, which is probably its own error.", "At Γ the optical modes are at 119, 139, 154, 179, 188, 254, 811, 1231 and 1310 cm⁻¹. The whole spectrum's top is 1337 cm⁻¹.", "On the zone's boundary, where a wave doubles the cell, the lowest mode at each point is 67 cm⁻¹ at q = (0, 1/2, 1/2), 93 cm⁻¹ at q = (1/2, 1/2, 0), 97 cm⁻¹ at q = (0, 0, 1) and 114 cm⁻¹ at q = (1/2, 0, 1/2). The softest has 51% of its kinetic energy on O and 44% on Na, and moves the atoms mostly along a. Here q is in the reciprocal axes of the conventional cell.", "Branches, with each element's share of their kinetic energy: 8 from 0 to 225 cm⁻¹ (49% O, 37% Na, 14% N); 1 from 241 to 305 cm⁻¹ (58% N, 38% O); 1 from 810 to 815 cm⁻¹ (81% O, 19% N); 2 from 1228 to 1337 cm⁻¹ (57% N, 43% O). The widest gap between them spans 505 cm⁻¹. The lowest gap runs from 225 to 241 cm⁻¹, and the frequency of its upper edge is 1.07 times that of its lower edge.", "The mean frequency is 400 cm⁻¹. By element it is 155 for Na, 642 for N and 402 for O. At 298 K the root-mean-square displacement along one axis, averaged over all directions, is 0.166 Å for Na, 0.159 Å for N and 0.175 Å for O. No displacement here counts as a value, and each may be far off, since they rest on the longest waves, which the interpolation makes too soft.", "The zero-point energy is 74.4 meV per atom, and the vibrational free energy, with it, is 34 meV per atom at 298 K, −72 at 600 K and −265 at 1000 K. At 298 K the entropy is 26.0 and the heat capacity at constant volume 18.7 J/(K·mol of atoms), which is 75% of 3R. These leave out anharmonicity, thermal expansion and any part of the electrons or spins.", "Along (ζ, 0, 0), ζ = 0: 0 (×3), 119, 139, 154, 179, 188, 254, 811, 1231, 1310; ζ = 1/4*: 29, 59, 91, 133, 147, 176, 186, 194, 274, 812, 1230, 1305; ζ = 1/2: 93, 106, 142, 149, 156, 161, 191, 209, 289, 811, 1230, 1315; ζ = 3/4*: 107, 116, 119, 140, 150, 159, 174, 197, 265, 811, 1263, 1323; ζ = 1: 97, 100, 104, 145, 147, 152, 173, 203, 241, 814, 1294, 1318.", "Along (0, ζ, 0), ζ = 0: as above; ζ = 1/4*: 14, 34, 94, 117, 145, 169, 188, 196, 251, 810, 1274, 1308; ζ = 1/2: 65, 80, 118, 137, 148, 168, 193, 194, 244, 813, 1304, 1332; ζ = 3/4*: 88, 111, 113, 137, 150, 155, 170, 203, 241, 815, 1301, 1331; ζ = 1: 97, 100, 104, 145, 147, 152, 173, 203, 241, 814, 1294, 1318.", "Along (0, 0, ζ), ζ = 0: as above; ζ = 1/4*: 29, 39, 77, 117, 140, 153, 178, 203, 254, 812, 1241, 1309; ζ = 1/2: 60, 72, 112, 141, 144, 148, 176, 211, 251, 813, 1263, 1309; ζ = 3/4*: 86, 93, 106, 145, 150, 170, 174, 193, 245, 814, 1285, 1315; ζ = 1: 97, 100, 104, 145, 147, 152, 173, 203, 241, 814, 1294, 1318."], "on_the_method": {"caveats": ["Stability: no mode is imaginary at the wavevectors that were calculated. Between them the interpolation dips to 13i cm⁻¹ in a few modes, which is probably its own error."]}}, "run_times": {"this_calculation": ["The learned potential PET-OMat, relaxation, and finite-displacement phonons in a supercell (128 atoms, 24 displacements): 18 s on 4 vCPUs (AMD EPYC).", "phonopy, phonon spectrum and thermal properties from given force constants (4 atoms): 2 s on 4 vCPUs (Intel Xeon).", "phonopy, phonon dispersion from given force constants (4 atoms): 1 s on 4 vCPUs (Intel Xeon).", "Together these used 84 vCPU-seconds."]}}